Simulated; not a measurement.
{"title": "Selective deposition: H₂ [hydrogen] on what MoO₂Br₂ [dibromodioxomolybdenum] leaves on amorphous Al₂O₃ with 7.2 OH per nm²", "notation": "A star marks what is bound to the surface. ·H marks a molecule or ligand that has taken up a hydrogen. ·H₂ marks one that has taken up two. Where an atom is called the face's, it may be the fragment's.", "series": [{"series": "Selective deposition: H₂ [hydrogen] on what MoO₂Br₂ [dibromodioxomolybdenum] leaves on each surface", "what_changes": "the surface"}, {"series": "Selective deposition: H₂ [hydrogen] on what each precursor leaves on amorphous Al₂O₃ with 7.2 OH per nm²", "what_changes": "the precursor"}, {"series": "Selective deposition: each co-reactant on what MoO₂Br₂ [dibromodioxomolybdenum] leaves on amorphous Al₂O₃ with 7.2 OH per nm²", "what_changes": "the co-reactant"}], "method": {"slab": "The slab was cut from a glass that the learned potential PET-MAD-S 1.6 quenched from the melt, and that r²SCAN+rVV10 relaxed to zero stress. Its lower part is held, and carries three split water molecules. That potential placed the water, and annealed the slab, and r²SCAN+rVV10 then chose among several forms. It carries the product of the fastest first reaction that was found, O–H* + MoO₂Br₂ → O–MoO₂Br* + HBr. For this record DFT relaxed all but the 52 held atoms of the slab's 114 (Al₃₆MoH₁₃O₆₃Br), in a periodic cell of 10.36 by 10.70 Å at 90° (1.11 nm²) that is 30 Å high.", "dft": "Plane-wave PAW DFT, with a cutoff of 540 eV (around which the plane waves fade out), the Γ point alone, Gaussian smearing of 0.01 eV and a dipole correction. Each gas is one molecule in a box, at the same cutoff. Structures were converged on r²SCAN+rVV10's own forces, to 0.03 eV/Å unless a doubt says otherwise, by our optimiser, in which a learned potential only chooses the next point. Each energy is then a single point with a search for lower electronic states, magnetic ones included. The values in HSE06-D3(BJ), optB88-vdW, rev-vdW-DF2 and ωB97M-V are such single points on r²SCAN+rVV10's structures, and not those methods' own minima or saddles.", "search_for_poses": "The bound state is the lowest unreacted one that the searches for reactions met, so only places near the reacting sites were tried.", "search_for_reactions": "The sorts of reaction were chosen by rule, from the molecule's groups and the face's sites. Each was searched with the potential PET-MAD (PET-MAD-S 1.6, learned from r²SCAN without spin), with D3(BJ) added, from many docked starts at a few sites of each kind, by climbing from half-made bonds and by driving them. A second search with a learned potential proposed further paths. DFT followed the likeliest paths of the likeliest sorts, going by their tops and by how firmly their products are held. A product is its own path's, and a lower one may lie at another site. A saddle has a negative curvature in DFT, and was followed down on both sides. No barrier was searched for between the gas, the bound state and a path's own start. A lower path, or another reaction altogether, may exist.", "warnings": "The optimiser's points go through the program's interface for dynamics, which can warn of a trajectory's energy whenever the search jumps to an unrelated structure. A real change of electronic state at a given structure shows against its single point, and is then listed as a doubt.", "states": "All of these are r²SCAN+rVV10's, unless a key names another method. An atom's number is its place in the cell, and a bonded neighbour is any atom within about 1.3 times the sum of the covalent radii, which at a saddle can be a mere contact. Energies count from the surface before the step, with any arriving gas far away. An imaginary wavenumber is from DFT's curvature along a direction that the optimiser's model gave, so its size is a lower limit. A slab's gap and edges are those of the whole thin slab at its k-points, surface states and underside included, so they aren't the material's own. Where a molecule has no bound empty level, its LUMO is a state of its box. The dipole is the whole cell's, and is positive where its positive end is on top. Lists of vibrations hold the other atoms still, and so can give a smaller imaginary one. Positions are those of the molecule and the atoms that hold it, with the vacuum along +z."}, "known_errors": ["This method's transition states missed our check against measurements: r²SCAN+rVV10 put 18 of 19, mostly of small molecules on silicon and metals, lower against the gas than experiments do, and was off by 0.38 eV on average (76% of their mean size, or 3.7 decades in a rate at 250 °C), and rev-vdW-DF2 by 0.30 eV (59%). A second check judged r²SCAN+rVV10's mean errors by pass marks that we fixed beforehand. Its measurements are mostly of small molecules, and its desorptions mostly of weakly bound ones, near 200 K. The 55 free-energy barriers to desorption from metals were 22% off, mostly too high, which passes, but is no better than guessing one value for all (rev-vdW-DF2 was 30% off, mostly too low, and misses). Without Au and Ag r²SCAN+rVV10's error is 32%, which would miss. The 31 on bare oxides and graphite were 18% off, which passes (rev-vdW-DF2 was 29% off, and misses). The 20 prefactors of desorption were 1.5 decades off, mostly too high, which only just passes, but is no better than guessing one value for all. The 16 free-energy barriers to a first reaction on metals were 26% off, mostly too low, which misses (rev-vdW-DF2 was 26% off, mostly too low, and misses). The 14 free-energy barriers to a layer's decomposition on metals were 51% off, mostly too high, which misses, and is no better than guessing one value for all (rev-vdW-DF2 was 50% off, and misses). The worst was four times too high, in a perfect layer that left its fragments no free site, and 3 more layers gave no value. The 10 chances that a precursor reacts at a collision were 4.2 decades off, too high in 8, which misses, and is no better than guessing one value for all (rev-vdW-DF2 was 4.0 decades off, too high in 8, and misses). About half of those references are our estimates from the dose that saturates a face, whereas the calculation is for its best site. The 12 chances that H₂ or CH₄ reacts at a collision with a metal were 1.6 decades off, too high in 12, which passes (rev-vdW-DF2 was 1.0 decades off, too high in 10, and passes). The 43 full layers' densities were 27% off, which misses. On metals the outcome was right for 42 of 43 molecules that react on heating, and 18 of 27 that leave whole, which misses. Another 5 of its slowest cases hadn't ended. No rate was checked for a precursor of Mo, Ru or Hf, on a native oxide, or for any precursor on a layer.", "In r²SCAN+rVV10, 39 bound states moved by 0.02 eV on average (1% of the binding), and by 0.2 eV at most. The tops of 34 fastest reactions moved by 0.11 eV (11% of the barrier): four were lower by 0.1 to 0.5 eV, and three were higher, the worst by 0.8 and 1.2 eV. Once a slower reaction's top fell by 0.5 eV, which made it the fastest. Both searches share their potentials and their rules for sites, so they can miss the same path.", "Outside the rates, energies are electronic ones, extrapolated to no smearing, with no zero-point, thermal or entropy terms and no spin–orbit coupling. They hold for this slab and coverage, and the slab's size wasn't varied for this case.", "The face is one ideal slab, without steps, defects or impurities other than any that its description names, and it carries one such molecule in each cell.", "These are calculated steps on ideal slabs, and no forecast of whether or where a film grows, even where the methods agree. A rule that we built on such steps called 22 of 50 published cases of selective deposition rightly (44%), where always saying “no selectivity” gets 25.", "The Al₂O₃ slab isn't in its lowest form. The values here count from the slab as it was prepared, unless they say otherwise."], "doubts": ["This is one patch of 1.1 nm² of one glass, whose sites differ from each other and from other patches'."], "binding": {"value": {"quantity": "adsorption energy, which is negative where it binds. With its sign turned it's the barrier to desorption, if none lies in the way of adsorption", "eV": {"r²SCAN+rVV10": -0.12, "HSE06-D3(BJ)": -0.13, "optB88-vdW": -0.13, "rev-vdW-DF2": -0.1, "ωB97M-V": -0.13}, "agreement": "The slab's 5 methods with dispersion agree on the sign, and span 0.03 eV, or 25% of r²SCAN+rVV10's value."}, "held_by": "no bond or hydrogen bond, going by distances", "shortest_distances_Å": {"its H to the face's O": 2.48}, "states": {"the surface alone": {"bonded_neighbours_Å": {"O108": "H109 0.96, Al73 1.76", "H110": "O85 0.98"}, "bader_charges_e": {"O108": -1.41, "H110": 0.63}, "gap_eV": {"r²SCAN+rVV10": 3.19, "HSE06-D3(BJ)": 4.39}, "band_edges_from_the_vacuum_eV": {"r²SCAN+rVV10": {"highest_filled": -6.84, "lowest_empty": -3.66}, "HSE06-D3(BJ)": {"highest_filled": -7.72, "lowest_empty": -3.34}}, "dipole_e_Å": -0.34}, "the free molecule": {"bonded_neighbours_Å": {"H115": "H116 0.74", "H116": "H115 0.74"}, "bader_charges_e": {"H115": 0.0, "H116": 0.0}, "homo_lumo_gap_eV": {"r²SCAN+rVV10": 10.91, "HSE06-D3(BJ)": 11.49}}, "the bound molecule": {"bonded_neighbours_Å": {"O108": "H109 0.96, Al73 1.76", "H110": "O85 0.98", "H115": "H116 0.75", "H116": "H115 0.75"}, "bader_charges_e": {"O108": -1.4, "H110": 0.63, "H115": -0.06, "H116": 0.06, "sum over the atoms from the gas": 0.0}, "gap_eV": {"r²SCAN+rVV10": 3.25, "HSE06-D3(BJ)": 4.42}, "dipole_e_Å": -0.33}}, "vibrations": {"method": "r²SCAN+rVV10, harmonic, with imaginary wavenumbers written as negative", "moving_atoms": "H2", "zero_point_energy_less_the_reactants_eV": 0.07, "wavenumbers_per_cm": [4330, 402, 333, 200, 158, 78]}, "positions_Å": "Al73 2.91 -2.31 14.93; O85 3.71 -0.53 14.72; O108 3.26 -2.03 16.63; H109 3.12 -2.74 17.26; H110 3.40 -0.08 15.54; H115 5.02 0.45 17.54; H116 4.82 -0.25 17.40"}, "reactions": [{"sort": "transfer of its hydrogen to the fragment's Br", "equation": "MoO₂Br* + H₂ → MoHO₂* + HBr", "reacting_bonds": {"where_the_path's_search_began": "at the grafted Mo, with the molecule's hydrogen going straight to the Br", "bonds_to_form": ["H116–Br114", "Mo111–H115"], "bonds_to_break": ["H115–H116"], "bonds_free_to_break_or_stay": ["Mo111–Br114"]}, "outcome": "One saddle was found on the path.", "values": [{"quantity": "barrier, from the bound molecule to the highest saddle", "eV": {"r²SCAN+rVV10": 1.68, "HSE06-D3(BJ)": 1.66, "optB88-vdW": 1.71, "rev-vdW-DF2": 1.66, "ωB97M-V": 1.85}, "agreement": "The slab's 5 methods with dispersion span 0.19 eV, or 11% of r²SCAN+rVV10's value."}, {"quantity": "energy of the highest saddle, from the reactants apart", "eV": {"r²SCAN+rVV10": 1.56, "HSE06-D3(BJ)": 1.53, "optB88-vdW": 1.58, "rev-vdW-DF2": 1.56, "ωB97M-V": 1.72}, "agreement": "The slab's 5 methods with dispersion agree on the sign, and span 0.19 eV, or 12% of r²SCAN+rVV10's value."}, {"quantity": "reaction energy with all the products on the surface, from the reactants apart", "eV": {"r²SCAN+rVV10": 1.16, "HSE06-D3(BJ)": 0.95, "optB88-vdW": 1.09, "rev-vdW-DF2": 1.11, "ωB97M-V": 0.9}, "agreement": "The slab's 5 methods with dispersion agree on the sign, and span 0.26 eV, or 22% of r²SCAN+rVV10's value."}, {"quantity": "reaction energy with the by-product in the gas, from the reactants apart", "eV": {"r²SCAN+rVV10": 1.48, "HSE06-D3(BJ)": 1.35, "optB88-vdW": 1.47, "rev-vdW-DF2": 1.41, "ωB97M-V": 1.22}, "agreement": "The slab's 5 methods with dispersion agree on the sign, and span 0.26 eV, or 18% of r²SCAN+rVV10's value."}, {"quantity": "desorption energy of the by-product, which includes the surface's relaxation afterwards, with no barrier searched for", "eV": {"r²SCAN+rVV10": 0.32, "HSE06-D3(BJ)": 0.4, "optB88-vdW": 0.38, "rev-vdW-DF2": 0.3, "ωB97M-V": 0.32}, "agreement": "The slab's 5 methods with dispersion agree on the sign, and span 0.10 eV, or 31% of r²SCAN+rVV10's value."}], "states": [{"state": "the path's start", "is": "a minimum", "energy_eV": -0.11, "lengths_Å": {"H116–Br114": 3.78, "Mo111–H115": 4.06, "H115–H116": 0.75, "Mo111–Br114": 2.41}, "bonded_neighbours_Å": {"Mo111": "O113 1.70, O112 1.71, O106 1.79, Br114 2.41", "Br114": "Mo111 2.41", "H115": "H116 0.75", "H116": "H115 0.75"}, "bader_charges_e": {"Mo111": 2.55, "Br114": -0.45, "H115": 0.06, "H116": -0.06, "sum over the atoms from the gas": 0.0}, "gap_eV": {"r²SCAN+rVV10": 3.25, "HSE06-D3(BJ)": 4.43}, "dipole_e_Å": -0.34}, {"state": "the saddle", "is": "a saddle", "energy_eV": 1.56, "lengths_Å": {"H116–Br114": 1.66, "Mo111–H115": 1.83, "H115–H116": 1.05, "Mo111–Br114": 2.97}, "angles_deg": {"H115–H116–Br114": 163, "Mo111–Br114–H116": 44, "H116–H115–Mo111": 90, "Br114–Mo111–H115": 63}, "imaginary_wavenumber_per_cm": 263, "bonded_neighbours_Å": {"Mo111": "O113 1.70, O112 1.71, O106 1.79, H115 1.83, H116 2.11, Br114 2.97", "Br114": "H116 1.66, Mo111 2.97", "H115": "Mo111 1.83", "H116": "Br114 1.66, Mo111 2.11"}, "bader_charges_e": {"Mo111": 2.54, "Br114": -0.41, "H115": -0.31, "H116": 0.22}, "gap_eV": {"r²SCAN+rVV10": 3.02, "HSE06-D3(BJ)": 4.25}, "dipole_e_Å": -0.29}, {"state": "the path's end", "is": "a minimum", "energy_eV": 1.16, "lengths_Å": {"H116–Br114": 1.42, "Mo111–H115": 1.72, "H115–H116": 3.13, "Mo111–Br114": 4.62}, "bonded_neighbours_Å": {"Mo111": "O113 1.70, O112 1.71, O106 1.79, H115 1.72", "Br114": "H116 1.42", "H115": "Mo111 1.72", "H116": "Br114 1.42"}, "bader_charges_e": {"Mo111": 2.5, "Br114": -0.11, "H115": -0.36, "H116": 0.13}, "gap_eV": {"r²SCAN+rVV10": 3.15, "HSE06-D3(BJ)": 4.42}, "dipole_e_Å": -0.19}, {"state": "the surface after the step", "is": "a minimum", "lengths_Å": {"Mo111–H115": 1.72}, "bonded_neighbours_Å": {"Mo111": "O113 1.70, O112 1.71, O106 1.79, H115 1.72", "H115": "Mo111 1.72"}, "bader_charges_e": {"Mo111": 2.5, "H115": -0.34}, "gap_eV": {"r²SCAN+rVV10": 3.13, "HSE06-D3(BJ)": 4.41}, "band_edges_from_the_vacuum_eV": {"r²SCAN+rVV10": {"highest_filled": -6.76, "lowest_empty": -3.63}, "HSE06-D3(BJ)": {"highest_filled": -7.62, "lowest_empty": -3.21}}, "dipole_e_Å": -0.31}, {"state": "the leaving gas", "is": "a molecule of HBr", "lengths_Å": {"H116–Br114": 1.42}, "bonded_neighbours_Å": {"Br114": "H116 1.42", "H116": "Br114 1.42"}, "bader_charges_e": {"Br114": -0.13, "H116": 0.13}, "homo_lumo_gap_eV": {"r²SCAN+rVV10": 6.8, "HSE06-D3(BJ)": 7.31}}], "vibrations_at_its_top": {"method": "r²SCAN+rVV10, harmonic, with imaginary wavenumbers written as negative", "moving_atoms": "H2BrMoO", "zero_point_energy_less_the_reactants_eV": 0.07, "wavenumbers_per_cm": [1688, 1351, 1079, 959, 923, 538, 455, 321, 304, 229, 228, 76, 34, 31, -246]}, "positions_Å": {"the saddle": "O106 -0.25 2.38 17.18; Mo111 1.13 1.33 17.62; O112 2.22 1.15 16.31; O113 0.47 -0.21 17.92; Br114 2.48 3.86 18.43; H115 1.95 1.36 19.25; H116 2.25 2.35 19.09", "the surface after the step": "O106 -0.22 2.32 17.16; Mo111 1.09 1.16 17.54; O112 2.31 1.20 16.34; O113 0.53 -0.43 17.78; H115 1.86 1.62 19.01"}}, {"sort": "transfer of its hydrogen to the fragment's O", "equation": "MoO₂Br* + H₂ → MoHOBr(OH)*", "reacting_bonds": {"where_the_path's_search_began": "at the grafted Mo, with the molecule's hydrogen going straight to the O", "bonds_to_form": ["H116–O113", "Mo111–H115"], "bonds_to_break": ["H115–H116"]}, "outcome": "One saddle was found on the path.", "values": [{"quantity": "barrier, from the bound molecule to the highest saddle", "eV": {"r²SCAN+rVV10": 1.72, "HSE06-D3(BJ)": 1.7, "optB88-vdW": 1.81, "rev-vdW-DF2": 1.74, "ωB97M-V": 1.87}, "agreement": "The slab's 5 methods with dispersion span 0.17 eV, or 10% of r²SCAN+rVV10's value."}, {"quantity": "energy of the highest saddle, from the reactants apart", "eV": {"r²SCAN+rVV10": 1.61, "HSE06-D3(BJ)": 1.57, "optB88-vdW": 1.68, "rev-vdW-DF2": 1.64, "ωB97M-V": 1.74}, "agreement": "The slab's 5 methods with dispersion agree on the sign, and span 0.17 eV, or 11% of r²SCAN+rVV10's value."}, {"quantity": "reaction energy with all the products on the surface, from the reactants apart", "eV": {"r²SCAN+rVV10": 0.38, "HSE06-D3(BJ)": 0.24, "optB88-vdW": 0.47, "rev-vdW-DF2": 0.46, "ωB97M-V": 0.3}, "agreement": "The slab's 5 methods with dispersion agree on the sign, and span 0.23 eV, or 61% of r²SCAN+rVV10's value."}], "states": [{"state": "the saddle", "is": "a saddle", "energy_eV": 1.61, "lengths_Å": {"H116–O113": 1.25, "Mo111–H115": 1.9, "H115–H116": 1.04}, "angles_deg": {"H115–H116–O113": 142, "H116–H115–Mo111": 74}, "imaginary_wavenumber_per_cm": 1516, "bonded_neighbours_Å": {"Mo111": "O112 1.69, O106 1.78, O113 1.83, H116 1.90, H115 1.90, Br114 2.49", "O113": "H116 1.25, Mo111 1.83", "H115": "Mo111 1.90", "H116": "O113 1.25, Mo111 1.90"}, "bader_charges_e": {"Mo111": 2.52, "O113": -0.99, "H115": -0.32, "H116": 0.39, "sum over the atoms from the gas": 0.07}, "gap_eV": {"r²SCAN+rVV10": 2.92, "HSE06-D3(BJ)": 3.88}, "dipole_e_Å": -0.42}, {"state": "the path's end", "is": "a minimum", "energy_eV": 0.38, "lengths_Å": {"H116–O113": 1.02, "Mo111–H115": 1.69, "H115–H116": 2.66}, "bonded_neighbours_Å": {"Mo111": "H115 1.69, O112 1.71, O106 1.80, O113 1.89, Br114 2.50", "O113": "H116 1.02, Mo111 1.89", "H115": "Mo111 1.69", "H116": "O113 1.02"}, "bader_charges_e": {"Mo111": 2.44, "O113": -1.15, "H115": -0.26, "H116": 0.64, "sum over the atoms from the gas": 0.38}, "gap_eV": {"r²SCAN+rVV10": 2.78, "HSE06-D3(BJ)": 3.7}, "dipole_e_Å": -0.59}]}], "other_sorts_that_were_searched": [{"sort": "addition of its H–H to the fragment's oxygen", "equation": "MoO₂Br* + H₂ → (MoO₂Br·H₂)*, with its H–H bond parted", "outcome": "The potential ranked it behind those above, so DFT didn't follow it."}], "rates": {"about": "Rates are by transition-state theory, from each named method's energies on r²SCAN+rVV10's structures, with a value for each temperature. The spread is the range of the methods' logarithms. rev-vdW-DF2 and optB88-vdW are close kin, so their agreement shows little. Gases are ideal, with their translation, rigid rotation, symmetry number and spin. Calculated vibrations are r²SCAN+rVV10's harmonic ones, of the whole molecule and of the surface's light atoms that it engages. A small imaginary one counts as real, and any under 50 cm⁻¹ is raised to that. Estimated vibrations come from a rule of ours, which turns a gas's rigid motions into soft vibrations and is fitted to calculated ones, so their prefactors are only typical ones. On 919 calculated states, most of them outside that fit, it misses the free energy's thermal part by 12% on average (about 13-fold in a rate at 280 °C), and by far more with bulky ligands, so it's shifted to match a like calculated state where there is one. Where H₂ meets a precursor's fragment, the estimate for a top or an added product is instead the median of the like calculated ones, which misses those by 7% on average. Every site is taken to cover 0.2 nm², to match the calculated one, to ignore its neighbours and to trap each molecule that strikes it while it's empty. Desorption follows from that by detailed balance. “At once” marks a constant over kT/h, about 10¹³ s⁻¹, where this theory fails and no spread is given. A reaction's rate is how fast an unreacted site is converted for good, if that were its only reaction. A product can fall back until its by-product leaves, or until a further step uses it up, which is assumed to take a second. Only the time that a site spends unreacted is counted, so a rate can exceed that step's. The rate includes the wait for a molecule, so it can't exceed the collisions, and methods that all reach that limit may still differ on the barrier. Tunnelling, other conformers and a weakly bound molecule's free gliding are left out, so the spread isn't the whole error. These are single steps on an ideal face, and not rates of growth.", "celsius": [150, 250, 350, 450], "gas_pressure_Pa": 10, "log10_collisions_with_a_site_per_second": [5.3, 5.2, 5.2, 5.1], "the_whole_molecule": {"vibrations": "calculated", "entropy_of_adsorption_J_per_mol_K_at_250_C_and_1_bar": -80, "desorption": {"log10_prefactor_per_second_at_250_C": 13.2, "arrhenius_activation_energy_eV_at_250_C": {"r²SCAN+rVV10": 0.02, "optB88-vdW": 0.04, "HSE06-D3(BJ)": 0.04, "ωB97M-V": 0.04}, "log10_rate_constant_per_second": {"r²SCAN+rVV10": [12.9, 12.9, 13.0, 13.0], "rev-vdW-DF2": ["at once", "at once", 13.1, 13.1], "optB88-vdW": [12.7, 12.8, 12.8, 12.8], "HSE06-D3(BJ)": [12.7, 12.8, 12.8, 12.9], "ωB97M-V": [12.7, 12.8, 12.9, 12.9], "spread": [null, null, 0.3, 0.3]}}, "log10_share_of_sites_taken_if_it_did_not_react": {"r²SCAN+rVV10": [-7.6, -7.7, -7.8, -7.8], "rev-vdW-DF2": [-7.8, -7.9, -7.9, -7.9], "optB88-vdW": [-7.4, -7.6, -7.7, -7.7], "HSE06-D3(BJ)": [-7.4, -7.6, -7.7, -7.7], "ωB97M-V": [-7.4, -7.6, -7.7, -7.7], "spread": [0.4, 0.3, 0.2, 0.2]}}, "reactions": [{"equation": "MoO₂Br* + H₂ → MoHO₂* + HBr", "vibrations": "calculated", "over_its_transition_state_from_the_bound_molecule": {"log10_prefactor_per_second_at_250_C": 10.7, "arrhenius_activation_energy_eV_at_250_C": {"r²SCAN+rVV10": 1.61, "rev-vdW-DF2": 1.59, "optB88-vdW": 1.64, "HSE06-D3(BJ)": 1.59, "ωB97M-V": 1.78}, "log10_rate_constant_per_second": {"r²SCAN+rVV10": [-8.5, -4.8, -2.3, -0.5], "rev-vdW-DF2": [-8.2, -4.6, -2.1, -0.4], "optB88-vdW": [-8.8, -5.1, -2.6, -0.7], "HSE06-D3(BJ)": [-8.2, -4.6, -2.1, -0.4], "ωB97M-V": [-10.6, -6.5, -3.7, -1.7], "spread": [2.4, 1.9, 1.6, 1.3]}}, "log10_reverse_rate_constant_per_second": {"r²SCAN+rVV10": [7.5, 8.3, 8.8, 9.2], "rev-vdW-DF2": [7.0, 7.9, 8.5, 9.0], "optB88-vdW": [6.5, 7.5, 8.1, 8.6], "HSE06-D3(BJ)": [5.5, 6.7, 7.5, 8.1], "ωB97M-V": [2.5, 4.2, 5.4, 6.3], "spread": [5.0, 4.1, 3.4, 2.9]}, "desorption_of_its_by_product": {"log10_prefactor_per_second_at_250_C": 14.3, "arrhenius_activation_energy_eV_at_250_C": {"r²SCAN+rVV10": 0.23, "rev-vdW-DF2": 0.21, "optB88-vdW": 0.29, "HSE06-D3(BJ)": 0.31, "ωB97M-V": 0.23}, "log10_rate_constant_per_second": {"r²SCAN+rVV10": [11.5, 12.0, 12.4, 12.6], "rev-vdW-DF2": [11.7, 12.2, 12.5, 12.7], "optB88-vdW": [10.8, 11.4, 11.9, 12.2], "HSE06-D3(BJ)": [10.6, 11.3, 11.8, 12.1], "ωB97M-V": [11.5, 12.0, 12.4, 12.6], "spread": [1.1, 0.9, 0.7, 0.6]}}, "log10_chance_that_a_colliding_molecule_reacts_before_it_leaves": {"r²SCAN+rVV10": [-21.3, -17.7, -15.3, -13.5], "rev-vdW-DF2": [-21.3, -17.7, -15.2, -13.4], "optB88-vdW": [-21.5, -17.9, -15.4, -13.6], "HSE06-D3(BJ)": [-20.9, -17.4, -15.0, -13.2], "ωB97M-V": [-23.3, -19.3, -16.6, -14.6], "spread": [2.4, 1.9, 1.6, 1.4]}, "log10_rate_per_site_per_second_if_it_were_the_only_reaction": {"r²SCAN+rVV10": [-16.1, -12.5, -10.1, -8.3], "rev-vdW-DF2": [-16.0, -12.5, -10.1, -8.3], "optB88-vdW": [-16.3, -12.7, -10.2, -8.5], "HSE06-D3(BJ)": [-15.7, -12.2, -9.8, -8.1], "ωB97M-V": [-18.0, -14.1, -11.4, -9.5], "spread": [2.3, 1.9, 1.6, 1.4]}}, {"equation": "MoO₂Br* + H₂ → MoHOBr(OH)*", "note": "By r²SCAN+rVV10 at 250 °C its product mostly falls back, so its rate rests on the assumed further step, and would be higher if that is quicker.", "vibrations": "calculated and estimated", "over_its_transition_state_from_the_bound_molecule": {"log10_prefactor_per_second_at_250_C": 11.0, "log10_rate_constant_per_second": {"r²SCAN+rVV10": [-9.0, -5.2, -2.6, -0.7], "rev-vdW-DF2": [-9.2, -5.4, -2.7, -0.8], "optB88-vdW": [-10.1, -6.0, -3.3, -1.3], "HSE06-D3(BJ)": [-8.7, -4.9, -2.4, -0.5], "ωB97M-V": [-10.8, -6.6, -3.8, -1.7], "spread": [2.1, 1.7, 1.4, 1.2]}}, "log10_rate_per_site_per_second_if_it_were_the_only_reaction": {"r²SCAN+rVV10": [-17.0, -15.6, -14.8, -14.2], "rev-vdW-DF2": [-17.9, -16.4, -15.5, -14.8], "optB88-vdW": [-18.0, -16.5, -15.6, -14.9], "HSE06-D3(BJ)": [-16.2, -14.3, -13.7, -13.3], "ωB97M-V": [-18.2, -14.9, -14.1, -13.6], "spread": [2.0, 2.2, 1.9, 1.6]}}]}, "notes_on_the_results": {"doubts": ["The fragment is taken as given. By r²SCAN+rVV10 at 250 °C and 10 Pa it forms at 10^4.1 s⁻¹ for each site."]}, "run_times": ["r²SCAN+rVV10 relaxation, with the learned potential PET-MAD choosing the steps, 8 runs (114 to 116 atoms): 43 to 149 s each on 16 vCPUs (AMD EPYC, Intel Xeon).", "r²SCAN+rVV10 single point, with a search for lower electronic states, 14 runs (114 to 116 atoms): 65 to 210 s each on 16 vCPUs (AMD EPYC, Intel Xeon).", "r²SCAN+rVV10 relaxation of a molecule in the DFT code, with the learned potential PET-MAD choosing the steps, 2 runs (2 atoms): 13 to 22 s each on 8 vCPUs (AMD EPYC).", "r²SCAN+rVV10 single point of a molecule in the DFT code, with a search for lower electronic states, 2 runs (2 atoms): 18 to 46 s each on 8 vCPUs (AMD EPYC, Intel Xeon).", "search for the step's paths with the learned potential PET-MAD and D3(BJ), 3 runs (116 atoms): 1,412 to 14,335 s each on 16 vCPUs (AMD EPYC).", "first guesses at the step's saddles with the learned potential PET-MAD and D3(BJ), 3 runs (116 atoms): 389 to 569 s each on 16 vCPUs (AMD EPYC, Intel Xeon).", "searches for saddles and their ends with a learned potential, and not DFT, 9 runs (116 atoms): 9 to 277 s each on one shared H100.", "turning groups about their bonds, with no energies, 3 runs: 2 to 3 s each on 4 vCPUs (AMD EPYC).", "checks of the proposed structures with the learned potential PET-MAD and D3(BJ), 3 runs (116 atoms): 169 to 502 s each on 8 vCPUs (AMD EPYC, Intel Xeon).", "r²SCAN+rVV10 search for saddles and their ends in the DFT code, with the learned potential PET-MAD choosing the steps, 2 runs (116 atoms): 612 to 1,021 s each on 32 vCPUs (AMD EPYC, Intel Xeon).", "anneals by molecular dynamics, and relaxations with a learned potential, and not DFT, 2 runs (114 to 116 atoms): 65 to 67 s each on one shared H100.", "rev-vdW-DF2 single point of a molecule in the DFT code, with a search for lower electronic states, 2 runs (2 atoms): 10 to 37 s each on 8 vCPUs (AMD EPYC, Intel Xeon).", "optB88-vdW single point of a molecule in the DFT code, with a search for lower electronic states, 2 runs (2 atoms): 10 to 37 s each on 8 vCPUs (AMD EPYC, Intel Xeon).", "HSE06-D3(BJ) single point of a molecule in the DFT code, with a search for lower electronic states, 2 runs (2 atoms): 9 to 11 s each on 8 vCPUs (AMD EPYC).", "ωB97M-V single point of a molecule in the DFT code, with a search for lower electronic states, 2 runs (2 atoms): 25 to 27 s each on 8 vCPUs (AMD EPYC).", "rev-vdW-DF2 single point, with a search for lower electronic states (114 atoms): 84 s on 16 vCPUs (AMD EPYC).", "optB88-vdW single point, with a search for lower electronic states (114 atoms): 67 s on 16 vCPUs (AMD EPYC).", "HSE06-D3(BJ) single point, with a search for lower electronic states (114 atoms): 212 s on 16 vCPUs (AMD EPYC).", "ωB97M-V single point, with a search for lower electronic states (114 atoms): 1,374 s on 16 vCPUs (Intel Xeon).", "rev-vdW-DF2 single points on 4 structures in the DFT code, with a search for lower electronic states (116 atoms): 138 s on 16 vCPUs (AMD EPYC).", "optB88-vdW single points on 4 structures in the DFT code, with a search for lower electronic states (116 atoms): 322 s on 16 vCPUs (Intel Xeon).", "HSE06-D3(BJ) single points on 4 structures in the DFT code, with a search for lower electronic states (116 atoms): 1,544 s on 16 vCPUs (Intel Xeon).", "ωB97M-V single points on 4 structures in the DFT code, with a search for lower electronic states (116 atoms): 5,329 s on 16 vCPUs (Intel Xeon).", "rev-vdW-DF2 single points on 3 structures in the DFT code, with a search for lower electronic states (116 atoms): 137 s on 16 vCPUs (Intel Xeon).", "optB88-vdW single points on 3 structures in the DFT code, with a search for lower electronic states (116 atoms): 325 s on 16 vCPUs (Intel Xeon).", "HSE06-D3(BJ) single points on 3 structures in the DFT code, with a search for lower electronic states (116 atoms): 906 s on 16 vCPUs (AMD EPYC).", "ωB97M-V single points on 3 structures in the DFT code, with a search for lower electronic states (116 atoms): 4,481 s on 16 vCPUs (Intel Xeon).", "r²SCAN+rVV10 force constants by finite differences in the DFT code, 8 runs (114 to 116 atoms): 118 to 608 s each on 16 vCPUs (Intel Xeon).", "r²SCAN+rVV10 force constants by finite differences in the DFT code, 2 runs (2 atoms): 25 to 35 s each on 8 vCPUs (AMD EPYC)."]}